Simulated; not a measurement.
{"formula": "Rb(H2SeO3)(HSeO3)", "space_group": "P2_12_12_1", "property": "relaxed structure and ground state", "method": {"name": "vdW-DF-cx", "program": "VASP 6.6.1", "in_general": "The crystal is relaxed with density functional theory in VASP, a plane-wave PAW code, using vdW-DF-cx, a nonlocal van der Waals functional, with spin. DFT starts from a learned potential's guess (PET-MAD or PET-OMat) where that lies near the starting structure, and from the starting structure too where the guess goes far. A few collinear magnetic orders are tried wherever a moment survives, and the relaxation keeps the starting symmetry unless such an order lowers it. All this is at 0 K, for perfectly ordered crystals, without zero-point energy, spin–orbit coupling or a Hubbard U. VASP gives the energies, forces and stresses, and our own optimiser moves the atoms and the cell, with the stress corrected for the finite cutoff."}, "values": {"volume_Å3_per_atom": 13.68, "density_g_per_cm3": 3.46, "formation_energy_eV_per_atom": -1.083, "band_gap_eV": 4.1, "least_direct_gap_eV": 4.14, "magnetic_order": "none"}, "structure": {"cell": {"a": 5.932, "b": 6.212, "c": 17.814}, "sites": [["Rb", "4a", 0.0169, 0.0222, 0.3331], ["H", "4a", 0.033, 0.2576, 0.7166], ["H", "4a", 0.1424, 0.0399, 0.1377], ["H", "4a", 0.2264, 0.7102, 0.5168], ["Se", "4a", 0.02, 0.9131, 0.9948], ["Se", "4a", 0.0352, 0.4487, 0.8566], ["O", "4a", 0.0368, 0.4459, 0.4115], ["O", "4a", 0.0484, 0.7285, 0.8335], ["O", "4a", 0.1747, 0.3258, 0.787], ["O", "4a", 0.2045, 0.5671, 0.5463], ["O", "4a", 0.2443, 0.9017, 0.6781], ["O", "4a", 0.2503, 0.0679, 0.9792]], "relaxed_in": "vdW-DF-cx", "starting_structure": "a measured one from the Crystallography Open Database", "before_relaxation": {"space_group": "P2_12_12_1", "cell": {"a": 5.899, "b": 6.243, "c": 17.909}, "sites": [["Rb", "4a", 0.0121, 0.0163, 0.3322], ["H", "4a", 0.0215, 0.252, 0.7205], ["H", "4a", 0.1486, 0.0346, 0.1354], ["H", "4a", 0.232, 0.7093, 0.5114], ["Se", "4a", 0.0191, 0.9187, 0.9914], ["Se", "4a", 0.0337, 0.4536, 0.855], ["O", "4a", 0.027, 0.4393, 0.4147], ["O", "4a", 0.0588, 0.7203, 0.8285], ["O", "4a", 0.1729, 0.3248, 0.7889], ["O", "4a", 0.2067, 0.5674, 0.5417], ["O", "4a", 0.2417, 0.9059, 0.6752], ["O", "4a", 0.2425, 0.0708, 0.9733]]}}, "measured": ["Measured at an unlisted temperature: a = 5.899 Å, b = 6.243 Å and c = 17.909 Å (Kristallografiya 22, 69, 1977; COD 1530500). The relaxed volume is 0.5% smaller. In the measured cell, the relaxed fractional coordinates put every atom within 0.12 Å of its measured place."], "notes_on_the_results": {"notes": ["Relaxed Rb(H₂SeO₃)(HSeO₃): space group P2_12_12_1, 48 atoms in the primitive cell, 13.68 Å³ per atom, 3.46 g/cm³", "Neighbours: Rb has 8 O at 2.89 to 3.14 Å [1 more O at 3.69 Å]. H1 and H3 have 1 O at 1.03 to 1.04 Å, and face 1 O at 1.54 to 1.57 Å (O–H···O 172 to 175°). H2 has 1 O at 1.05 Å, and faces 1 O at 1.50 Å (O–H···O 173°). Se1 and Se2 have 3 O at 1.67 to 1.80 Å [SeO₃ trigonal pyramid]. O1 and O6 have 1 H at 1.50 to 1.54 Å on another atom, 1 Se at 1.69 to 1.71 Å and 1 Rb at 2.98 to 3.00 Å. O2 and O4 have 1 H at 1.03 to 1.04 Å, 1 Se at 1.79 to 1.80 Å and 1 Rb at 2.89 to 3.01 Å. O3 has 1 H at 1.57 Å on another atom, 1 Se at 1.67 Å and 2 Rb at 2.95 and 3.10 Å. O5 has 1 H at 1.05 Å, 1 Se at 1.79 Å and 2 Rb at 3.10 and 3.14 Å.", "Formation energy: −1.083 eV per atom, from bcc Rb (space group Im-3m), H₂ molecules, trigonal Se (space group P3_121) and O₂ molecules.", "Magnetism: no moments survive from a start with parallel spins.", "Band gap (vdW-DF-cx): 4.10 eV, indirect, from the zone-boundary point k = (0, 0.5, 0) to Γ. The least direct gap is 4.14 eV, at a point near k = (0, 0.47, 0). Here k is in the reciprocal axes of the conventional cell."]}, "run_times": {"this_calculation": ["The learned potential PET-MAD, first guess at the structure, which DFT may not use (48 atoms): 28 s on 4 vCPUs (AMD EPYC).", "VASP, vdW-DF-cx single point, 2 runs (48 atoms): 2.5 min (9 k-points, spin-polarised, light settings) and 5.9 min (32 k-points) on 32 vCPUs (AMD EPYC).", "The learned potential PET-OMat, finite-difference Hessian to precondition DFT's relaxation (48 atoms): 17 s on 4 vCPUs (Intel Xeon).", "VASP, vdW-DF-cx relaxation (48 atoms, 9 k-points, 5 steps): 7.4 min on 32 vCPUs (AMD EPYC).", "VASP, vdW-DF-cx single point with band energies (48 atoms, 18 k-points, bands at 77 k-points): 14 min on 32 vCPUs (AMD EPYC).", "Together these used 16 vCPU-hours."]}}